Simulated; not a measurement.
{"formula": "MgNi6Sn6", "space_group": "P6/mmm", "property": "Mössbauer parameters", "of": {"nucleus": "119Sn"}, "method": {"name": "r²SCAN", "program": "dft", "known_error": "In our tests its isomer shifts missed 27 measured ones by 0.12 mm/s on average, and its splittings were typically a quarter off, and too large for tin(II)."}, "notes": ["The parameters are for atoms at rest. Velocities are for the γ ray of 23.87 keV. The splitting has the sign of eQVzz, for the excited level's tabulated quadrupole moment Q of −132 mb (Stone, IAEA, INDC(NDS)-0833, 2021). A site's number counts its element's sites in the structure's order.", "The isomer shift is against CaSnO₃ or SnO₂, from the density at the nucleus by a straight line that is fitted to the measured shifts of 27 sites. How well it ranks similar crystals hasn't been tested.", "Spin–orbit coupling is left out, which can move the gradients at and beside Sn. In our tests it moved some heavy elements' by next to nothing, and Bi's in Bi₂Se₃ by over half."], "values": {"sites": {"Sn1": {"isomer_shift_mm_per_s": 1.61, "quadrupole_splitting_mm_per_s": 1.63, "Vzz_1e21_V_per_m2": -19.6, "asymmetry": 0, "Vzz_axis": "along c"}, "Sn2": {"isomer_shift_mm_per_s": 1.76, "quadrupole_splitting_mm_per_s": 1.48, "Vzz_1e21_V_per_m2": -17.8, "asymmetry": 0, "Vzz_axis": "along c"}, "Sn3": {"isomer_shift_mm_per_s": 1.89, "quadrupole_splitting_mm_per_s": 0.49, "Vzz_1e21_V_per_m2": -5.86, "asymmetry": 0, "Vzz_axis": "along c (along its bonds to Mg and Sn)"}}, "mean_isomer_shift_mm_per_s": 1.75}, "structure": {"cell": {"a": 5.343, "c": 8.522}, "sites": [["Mg", "1a", 0, 0, 0], ["Ni", "6i", 0.5, 0, 0.2491], ["Sn", "2c", "1/3", "2/3", 0], ["Sn", "2d", "1/3", "2/3", 0.5], ["Sn", "2e", 0, 0, 0.3297]], "relaxed_in": "r²SCAN", "starting_structure": "a guess, made by putting other elements into a known structure and scaling its cell"}, "ground_state": {"method": "r²SCAN", "program": "dft", "energy_above_hull_meV_per_atom": 91, "magnetic_order": "none"}, "notes_on_the_results": {"notes": ["By Löwdin's projections, Sn1's valence shell holds 1.47 s and 3.23 p electrons, of which the p orbital along the axis of Vzz holds 1.20 electrons, and the two across it 1.01 each on average; Sn2's valence shell holds 1.46 s and 2.81 p electrons, of which the p orbital along the axis of Vzz holds 1.11 electrons, and the two across it 0.85 each on average; Sn3's valence shell holds 1.53 s and 2.98 p electrons, of which the p orbital along the axis of Vzz holds 1.03 electrons, and the two across it 0.98 each on average. These counts move charge from anions to cations, so they compare only between sites with like neighbours, and to about 0.03 electron. In our tests such counts followed large changes of a gradient, but not always those of about 10%. In a few test crystals an s electron was worth about +3.6 mm/s of shift, and a p electron −0.4."]}, "run_times": {"this_property": ["r²SCAN single point with electric field gradients (13 atoms, 1,152 k-points): 18 s on 16 vCPUs (Intel Xeon).", "r²SCAN single point with electric field gradients (13 atoms, 486 k-points): 35 s on 4 vCPUs (Intel Xeon).", "r²SCAN single point (13 atoms, 486 k-points): 51 s on 4 vCPUs (Intel Xeon).", "Together these used 11 vCPU-minutes."]}}